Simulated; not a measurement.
{"formula": "FrTi2Br7", "space_group": "P2_1/m", "property": "Bader charges", "method": {"name": "r²SCAN+U+rVV10 (U = 1.4 eV on Ti), with Bader's analysis of the density", "program": "our DFT code", "known_error": "In our tests on over 100 crystals, our DFT code's and VASP's mean charges of an element differed by 0.01 e in the median, and by about 0.3 e at most, in perchlorates, where our DFT code's match a calculation with all the electrons."}, "notes": ["Sites are numbered by element in the order of the structure's list, and are given only where an element's atoms differ by 0.05 e or more.", "A Bader charge is not an oxidation state: in a salt it's usually smaller, and in an alloy it also counts how the atoms share the space.", "Our own script averages the atoms' charges, and gives any maximum of the density on a bond between two like atoms of a non-metal or metalloid to those atoms.", "The values leave out spin–orbit coupling.", "The remaining notes are on the crystal's structure and ground state.", "Nearly all the compounds of Fr from which the hull is built are copies of like elements' compounds, so a missing competing phase is likelier than usual.", "In our tests on five chlorides and bromides, the gap in r²SCAN with a U was up to 1.5 eV too narrow.", "r²SCAN+U+rVV10 can choose the wrong magnetic order, or give one to a crystal that really has none.", "A U can give moments to a compound with one d electron that really has none, as it does the metal SrVO₃, and VO₂, whose ions really pair."], "structure": {"cell": {"a": 6.657, "b": 12.357, "c": 7.635, "beta": 91.17}, "sites": [["Fr", "2e", 0.0675, 0.25, 0.3653], ["Ti", "4f", 0.4058, 0.1114, 0.8578], ["Br", "2e", 0.1023, 0.25, 0.8671], ["Br", "2e", 0.5574, 0.25, 0.0958], ["Br", "2e", 0.5651, 0.25, 0.6361], ["Br", "4f", 0.2512, 0.0025, 0.6267], ["Br", "4f", 0.2618, 0.5017, 0.1143]], "relaxed_in": "r²SCAN+U+rVV10 (U = 1.4 eV on Ti)", "starting_structure": "a guess, made by putting other elements into another crystal's structure, with its cell estimated from like compounds, by learned potentials and a fit to DFT's volumes"}, "values": {"mean_charges_e": {"Fr": 0.88, "Ti": 1.79, "Br": -0.64}, "charges_of_unlike_sites_e": {"Br1": -0.66, "Br2": -0.67, "Br3": -0.66, "Br4": -0.6, "Br5": -0.64}, "mean_basin_volumes_Å3": {"Fr": 42.1, "Ti": 10.4, "Br": 35.9}}, "ground_state": {"method": "r²SCAN+U+rVV10", "program": "our DFT code", "energy_above_hull_meV_per_atom": 0, "magnetic_order": "antiferromagnetic"}, "run_times": {"this_property": ["Our DFT code, r²SCAN+U+rVV10 single point with Bader charges (20 atoms, 72 k-points, spin-polarised): 2.3 min on 16 vCPUs (Intel Xeon)."]}}